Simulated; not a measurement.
{"formula": "UAu2Al2", "space_group": "P4/nmm", "property": "altermagnetism and spin splitting", "method": {"name": "r²SCAN", "program": "dft", "known_error": "Its classing of a given order agreed with a second analysis for all 137 antiferromagnets in our tests, so it is as sure as the calculated order and structure."}, "notes": ["These values belong to the calculated collinear order, which may well not be the real one, and another order would have others.", "In the calculated order, spins are opposed in half of the U–U pairs at 4.34 Å and in half at 6.07 Å. The real crystal's pattern can be another.", "The values leave out spin–orbit coupling.", "The remaining notes are on the crystal's structure and ground state.", "A partly filled 5f shell has several states in r²SCAN, and a calculation can end in one that is up to 0.1 eV per atom above the lowest, with another gap and another ranking of the magnetic orders. In our tests, r²SCAN's volumes for metals with moments on uranium ran from 4% too small to 7% too large.", "The moments on uranium are the spins alone, without the orbital moment, which opposes the spin and is usually as large or larger. The real moments on uranium, and their order, may be quite different, and in many such metals they vanish.", "DFT can miss strong correlation in the 5f bands of uranium, so the real states at the Fermi level may be quite different.", "r²SCAN can give a metal moments that are too large, or that the real one lacks, and can choose the wrong order."], "caution": "The crystal's structure or ground state is in some doubt; see the notes after the results.", "values": {"is_altermagnet": false, "largest_spin_moment_within_a_sphere_μB": 2.67}, "structure": {"origin_choice": 2, "cell": {"a": 4.342, "c": 10.564}, "sites": [["U", "2c", 0.25, 0.25, 0.2478], ["Au", "2a", 0.75, 0.25, 0], ["Au", "2c", 0.25, 0.25, 0.6316], ["Al", "2b", 0.75, 0.25, 0.5], ["Al", "2c", 0.25, 0.25, 0.8672]], "relaxed_in": "r²SCAN", "starting_structure": "a calculated one from the Materials Project"}, "ground_state": {"method": "r²SCAN", "program": "dft", "energy_above_hull_meV_per_atom": 0, "magnetic_order": "antiferromagnetic"}, "notes_on_the_results": {"notes": ["It isn't an altermagnet, since a translation takes one spin's atoms to the other's, which makes the two spins' bands the same at every k-point. None of the orders that were searched is one.", "The remaining notes are on the crystal's structure and ground state.", "In its magnetic order, a distortion strains the crystal by up to 0.5% and shifts atoms by up to 0.02 Å, which is averaged out in the structure that is given."]}}